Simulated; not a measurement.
{"formula": "CaYAgIn", "space_group": "F-43m", "property": "orbital make-up of the electronic states", "method": {"name": "r²SCAN, with Löwdin's projections of the states", "program": "our DFT code", "known_error": "In our tests on 61 crystals, our DFT code and VASP agreed within 0.05 eV on a centre and 1 point on a share nine times in ten, but another choice of orbitals often changes a share by 10 to 60% of itself, and typically moves a centre by 0.1 eV, or by 0.3 for an early metal's d and 0.7 for a metal's p."}, "notes": ["Our DFT code projects the states on free atoms' orbitals, made orthogonal by Löwdin's method, and our own script averages over energy, so counts and shares are approximate.", "A shell's centre is the mean energy of the middle 80% of its filled states, over all its element's atoms, and its marks are the means around their 10% and 90% points. Its count includes its share of the bonds, so a formally empty shell has one too.", "Energies are from the Fermi level, and states are counted down to −12 eV, or −17 for Y 4d, In 5s and In 5p. A shell may have gaps between its marks, so its centre is a mean and needn't be a level. Weight in a distant band can pull a mark far out, and the centre too.", "Densities of states are of both spins, and are converged to about 5%, except beside narrow peaks and in dips. Those at the Fermi level are averaged over about 0.1 eV, so beside a steep edge they take in its tail.", "The rest of the states lies in shells that aren't named, such as most elements' outer s, or in no orbital, as between the atoms. Most metals' empty p shells aren't projected on, so their neighbours' counts and shares take in part of that weight.", "The empty d shell of Ca is projected on for the shares, and not for the counts.", "The d shells of Ca and Y are wide enough to take in part of the neighbours' states, so their weight in the filled states and at the Fermi level can be too high.", "These states are calculated without spin–orbit coupling, which would split In 5p."], "structure": {"cell": {"a": 7.447}, "sites": [["Ca", "4a", 0, 0, 0], ["Y", "4b", 0.5, 0.5, 0.5], ["Ag", "4c", 0.25, 0.25, 0.25], ["In", "4d", 0.75, 0.75, 0.75]], "relaxed_in": "r²SCAN", "starting_structure": "a calculated one from the Alexandria database"}, "values": {"filled_shells": {"Y 4d": {"electrons_per_atom": 2.1, "centre_eV": -1.71, "lower_mark_eV": -5.0, "upper_mark_eV": -0.3}, "Ag 4d": {"electrons_per_atom": 9.8, "centre_eV": -4.82, "lower_mark_eV": -4.9, "upper_mark_eV": -4.5}, "In 5s": {"electrons_per_atom": 1.4, "centre_eV": -5.53, "lower_mark_eV": -6.5, "upper_mark_eV": -3.1}, "In 5p": {"electrons_per_atom": 3.1, "centre_eV": -1.46, "lower_mark_eV": -3.7, "upper_mark_eV": -0.3}}, "states_at_the_fermi_level_per_eV_per_atom": 0.57, "mean_states_per_eV_per_atom_in_ranges_from_the_fermi_level": {"−1.5 to 0 eV": 0.68, "−0.3 to 0 eV": 0.49, "0 to 0.3 eV": 0.48, "0 to 1.5 eV": 0.54}, "shares_at_the_fermi_level_percent": {"Y 4d": 36, "In 5p": 31, "Ca 3d": 17, "Ag 4d": 3, "In 5s": 1, "the rest": 12}, "states_at_the_fermi_level_per_eV_per_atom_of_its_element": {"Ca 3d": 0.39, "Y 4d": 0.83, "Ag 4d": 0.068, "In 5s": 0.014, "In 5p": 0.7}}, "ground_state": {"method": "r²SCAN", "program": "our DFT code", "energy_above_hull_meV_per_atom": 7, "magnetic_order": "none"}, "notes_on_the_results": {"notes": ["Within 1.5 eV of the Fermi level the density of states, per eV and atom and averaged over about 0.1 eV, is highest (0.94) at +1.15 eV. It stays above half of that from +0.73 to +1.43 eV. Within 1.5 eV of the Fermi level it is lowest (0.19) at +0.40 eV."]}, "run_times": {"this_property": ["Our DFT code, r²SCAN single point with density of states, 2 runs (4 atoms, 8×8×8 k-mesh, 15×15×15 k-mesh for the density of states): 17 to 20 s each on 4 vCPUs (AMD EPYC).", "Of these, the runs added for the analysis of the shells (methods run: r²SCAN) used 80 vCPU-seconds.", "Of these, the runs added for the analysis of the Fermi level (methods run: r²SCAN) used 68 vCPU-seconds.", "A calculation may also rest on runs that weren't added for it."]}}